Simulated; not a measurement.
{"formula": "Ni9Ga2Sn", "space_group": "P4/mmm", "property": "Bader charges", "method": {"name": "r²SCAN, with Bader's analysis of the density", "program": "our DFT code", "known_error": "In our tests on over 100 crystals, our DFT code's and VASP's mean charges of an element differed by 0.01 e in the median, and by about 0.3 e at most, in perchlorates, where our DFT code's match a calculation with all the electrons."}, "notes": ["Sites are numbered by element in the order of the structure's list, and are given only where an element's atoms differ by 0.05 e or more.", "A Bader charge is not an oxidation state: in a salt it's usually smaller, and in an alloy it also counts how the atoms share the space.", "Our own script averages the atoms' charges, and gives any maximum of the density on a bond between two like atoms of a non-metal or metalloid to those atoms.", "Electrons between the atoms, as in an electride, count as an atom's unless the density has a maximum there.", "The values leave out spin–orbit coupling."], "caution": "The crystal's structure or ground state is in some doubt; see the notes after the results.", "structure": {"cell": {"a": 3.605, "c": 10.695}, "sites": [["Ni", "1a", 0, 0, 0], ["Ni", "2e", 0, 0.5, 0.5], ["Ni", "2g", 0, 0, 0.3382], ["Ni", "4i", 0, 0.5, 0.1778], ["Ga", "2h", 0.5, 0.5, 0.3387], ["Sn", "1c", 0.5, 0.5, 0]], "relaxed_in": "r²SCAN", "starting_structure": "a calculated one from the Alexandria database"}, "values": {"mean_charges_e": {"Ni": -0.17, "Ga": 0.45, "Sn": 0.59}, "charges_of_unlike_sites_e": {"Ni1": -0.24, "Ni2": -0.16, "Ni3": -0.12, "Ni4": -0.17}, "mean_basin_volumes_Å3": {"Ni": 11.4, "Ga": 11.1, "Sn": 14.5}}, "ground_state": {"method": "r²SCAN", "program": "our DFT code", "energy_above_hull_meV_per_atom": 9, "magnetic_order": "ferromagnetic", "kind_of_order_is_decided_in_this_method": false}, "notes_on_the_results": {"notes": ["The remaining notes are on the crystal's structure and ground state.", "The magnetic order is undecided, since the lowest states are too close to rank with confidence. DFT often gives a metal weak moments that the real one lacks, so this one's may not be real."]}, "run_times": {"this_property": ["Our DFT code, r²SCAN single point with Bader charges (12 atoms, 784 k-points, spin-polarised): 57 s on 16 vCPUs (AMD EPYC)."]}}